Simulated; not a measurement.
{"formula": "Pd5Cu2Sn", "space_group": "I4/mmm", "property": "Mössbauer parameters", "of": {"nucleus": "119Sn"}, "method": {"name": "r²SCAN", "program": "dft", "known_error": "In our tests its isomer shifts missed 27 measured ones by 0.12 mm/s on average, and its splittings were typically a quarter off, and too large for tin(II)."}, "notes": ["The parameters are for atoms at rest. Velocities are for the γ ray of 23.87 keV. The splitting has the sign of eQVzz, for the excited level's tabulated quadrupole moment Q of −132 mb (Stone, IAEA, INDC(NDS)-0833, 2021).", "The isomer shift is against CaSnO₃ or SnO₂, from the density at the nucleus by a straight line that is fitted to the measured shifts of 27 sites. How well it ranks similar crystals hasn't been tested.", "Spin–orbit coupling is left out, which can move the gradients at and beside Sn. In our tests it moved some heavy elements' by next to nothing, and Bi's in Bi₂Se₃ by over half."], "structure": {"cell": {"a": 6.363, "c": 5.864}, "sites": [["Pd", "2a", 0, 0, 0], ["Pd", "8f", 0.25, 0.25, 0.25], ["Cu", "4c", 0, 0.5, 0], ["Sn", "2b", 0, 0, 0.5]], "relaxed_in": "r²SCAN", "starting_structure": "a calculated one from the Alexandria database"}, "values": {"sites": {"Sn": {"isomer_shift_mm_per_s": 1.56, "quadrupole_splitting_mm_per_s": 0.1, "Vzz_1e21_V_per_m2": -1.16, "asymmetry": 0, "Vzz_axis": "along c (towards a neighbouring Pd)"}}}, "ground_state": {"method": "r²SCAN", "program": "dft", "energy_above_hull_meV_per_atom": 67, "magnetic_order": "none"}, "notes_on_the_results": {"notes": ["At Sn, a coarser mesh of k-points changes the quadrupole splitting by 0.01 mm/s.", "By Löwdin's projections, Sn's valence shell holds 1.35 s and 2.70 p electrons, of which the p orbital along the axis of Vzz holds 0.89 electrons, and the two across it 0.90 each on average. These counts move charge from anions to cations, so they compare only between sites with like neighbours, and to about 0.03 electron. In our tests an imbalance of under 0.2 electron followed the gradient poorly. In a few test crystals an s electron was worth about +3.6 mm/s of shift, and a p electron −0.4."]}, "run_times": {"this_property": ["r²SCAN single point with electric field gradients (8 atoms, 15×15×15 k-mesh): 20 s on 16 vCPUs (AMD EPYC).", "r²SCAN single point with electric field gradients (8 atoms, 12×12×12 k-mesh): 32 s on 4 vCPUs (AMD EPYC).", "r²SCAN single point (8 atoms, 9×9×9 k-mesh): 22 s on 4 vCPUs (AMD EPYC).", "Together these used 8.9 vCPU-minutes."]}}